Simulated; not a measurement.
{"formula": "Mn2B3", "space_group": "Cmcm", "property": "altermagnetism and spin splitting", "method": {"name": "r²SCAN", "program": "dft", "known_error": "Its classing of a given order agreed with a second analysis for all 137 antiferromagnets in our tests, so it is as sure as the calculated order and structure."}, "notes": ["The remaining notes are on the crystal's structure and ground state.", "r²SCAN can give a metal moments that are too large, or that the real one lacks, and can choose the wrong order."], "caution": "The crystal's structure or ground state is in some doubt; see the notes after the results.", "values": {"is_altermagnet": false, "largest_spin_moment_within_a_sphere_μB": 2.79}, "structure": {"cell": {"a": 2.989, "b": 18.257, "c": 2.992}, "sites": [["Mn", "4c", 0, 0.0708, 0.25], ["Mn", "4c", 0, 0.7951, 0.25], ["B", "4c", 0, 0.3808, 0.25], ["B", "4c", 0, 0.4759, 0.25], ["B", "4c", 0, 0.6704, 0.25]], "relaxed_in": "r²SCAN", "starting_structure": "a calculated one from the Open Quantum Materials Database"}, "ground_state": {"method": "r²SCAN", "program": "dft", "energy_above_hull_meV_per_atom": 36, "magnetic_order": "antiferromagnetic", "kind_of_order_is_decided_in_this_method": false}, "notes_on_the_results": {"notes": ["In the calculated order, spins are opposed in half of the Mn2–Mn2 pairs at 2.68 Å and in none of the Mn1–Mn2 pairs at 2.87 Å. An element's sites are numbered as they come in the structure. The real crystal's pattern can be another.", "It isn't an altermagnet, since a translation takes one spin's atoms to the other's, which makes the two spins' bands the same at every k-point. None of the orders that were searched is one.", "The remaining notes are on the crystal's structure and ground state.", "The magnetic order is undecided, since the lowest states are too close to rank with confidence.", "In its magnetic order, a distortion shifts atoms by up to 0.02 Å, which is averaged out in the structure that is given."]}}